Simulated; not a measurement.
{"formula": "IrTe2", "space_group": "Pa-3", "property": "plasma frequency and Fermi velocity", "method": {"name": "r²SCAN", "program": "The DFT code and BoltzTraP2 26.3.1", "known_error": "In our tests on 28 metals, its plasma frequencies missed the measured ones by 13% in the median and were mostly too high, most of all in the magnets Fe and FeSn, at 1.7 and 2.6 times the measured."}, "notes": ["BoltzTraP2 interpolated the bands from 121 irreducible k-points. The sums over the Fermi surface are at 300 K, without spin–orbit coupling. The plasma frequency is Drude's, unscreened. All electrons are taken to have one mean free path λ, which isn't calculated. Correlations that make electrons heavier are left out."], "caution": "The crystal's structure or ground state is in some doubt; see the notes after the results.", "structure": {"cell": {"a": 6.502}, "sites": [["Ir", "4a", 0, 0, 0], ["Te", "8c", 0.3663, 0.3663, 0.3663]], "relaxed_in": "r²SCAN", "starting_structure": "a calculated one from the Materials Project"}, "values": {"plasma_frequency_eV": 3.63, "rms_fermi_velocity_1e5_m_per_s": 3.87, "resistivity_times_mean_free_path_1e-16_ohm_m2": 15.3}, "measured": ["Measured on IrTe2 (P-3m1): plasma energy 4.84 eV (single crystal, in the basal plane, 300 K, reflectance).", "Measured on IrTe2 (P-3m1): plasma energy 4.84 eV (roughly, in the basal plane, at 300 K, by optical reflectance, on a single crystal)."], "ground_state": {"method": "r²SCAN", "program": "dft", "energy_above_hull_meV_per_atom": 98, "magnetic_order": "none"}, "notes_on_the_results": {"notes": ["On their own k-mesh, these sums have 0.77 states per eV and atom at the Fermi level.", "The remaining notes are on the crystal's structure and ground state.", "The crystal lies 98 meV per atom above another structure of this formula, one from the Materials Project in space group Pnma.", "Another structure of this formula, a measured one (COD 9009106) in space group P-3m1, lies 61 meV per atom below the crystal."]}, "run_times": {"this_property": ["r²SCAN single point with band energies (12 atoms, 250 k-points, bands at 22 k-points): 13 s on 4 vCPUs (AMD EPYC).", "r²SCAN single point with band energies, 4 runs (12 atoms, 250 k-points): from 10 s (bands at 121 k-points) to 24 s (bands at 320 k-points) on 16 vCPUs (AMD EPYC), summing to 68 s.", "BoltzTraP2, band interpolation and Boltzmann transport, 3 runs (12 atoms, 5 bands): from 3 s (22 irreducible k-points) to 3 s (121 irreducible k-points) on 4 vCPUs (Intel Xeon), summing to 9 s.", "Together these used 20 vCPU-minutes."]}}